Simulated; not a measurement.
{"formula": "BaMn(SeO4)2", "space_group": "R-3", "property": "magnetocrystalline anisotropy and orbital moments", "method": {"name": "r²SCAN with spin–orbit coupling, in the projected form, by second variation", "program": "dft", "known_error": "On insulators with first-row d³ or high-spin d⁵ ions in our tests, it missed the measured anisotropy by up to 0.35 meV per magnetic atom. On eight of those in the DFT code, second variation missed by up to 0.13 meV, which was half of that crystal's measured value, and gave the wrong sign for one with a tiny anisotropy. r²SCAN has no unique form for spins that can tilt. On 60 random magnets with small cells, in the DFT code but with older PAW data and coarser k-meshes, the spin–orbit part in its multicollinear form, which we trust less, differed from the projected form's by a median of 21%, and had the other sign for 6. In the projected form, second variation came within 10% of self-consistent runs for 56 of the 58 of those that had both."}, "notes": ["These values belong to the calculated collinear order, which may well not be the real one, and another order would have others.", "The anisotropy is for 0 K, and includes the dipolar energy.", "The remaining notes are on the crystal's structure and ground state.", "In our tests on oxides of divalent Mn or Ni, the gap in r²SCAN with a U was mostly too narrow, by up to 1.8 eV.", "r²SCAN+U can choose the wrong magnetic order, or give one to a crystal that really has none."], "caution": "Some of these results are doubtful; see the notes after them.", "structure": {"cell": {"a": 5.106, "c": 22.674}, "sites": [["Ba", "3a", 0, 0, 0], ["Mn", "3b", 0, 0, 0.5], ["Se", "6c", 0, 0, 0.2447], ["O", "6c", 0, 0, 0.3176], ["O", "18f", 0.0025, 0.3107, 0.2239]], "relaxed_in": "r²SCAN+U (U = 1.7 eV on Mn)", "starting_structure": "a calculated one from the Alexandria database"}, "values": {"anisotropy_constant_MJ_per_m3": -0.085, "anisotropy_energy_meV_per_magnetic_atom": -0.09, "easy_plane_at_right_angles_to": "c", "direction_is_clear_of_the_known_error": false, "field_that_turns_it_out_of_the_plane_T": 0.63, "spin_magnetisation_T": 0.34}, "ground_state": {"method": "r²SCAN+U", "program": "dft", "energy_above_hull_meV_per_atom": 52, "magnetic_order": "ferromagnetic", "kind_of_order_is_decided_in_this_method": false}, "notes_on_the_results": {"notes": ["Spin–orbit coupling is added to the collinear state by second variation. In r²SCAN the spin moments within atomic spheres are Mn 4.27 μB. This calculation leaves out the U, so its moments and gap differ from the ground state's. Without spin–orbit coupling, and on a rough k-mesh, the gap is about 2.3 eV.", "The spins come out lying in the plane at right angles to c. Along c they cost 0.090 meV per magnetic atom more, so K = −0.085 MJ/m³. In our tests on insulators semilocal functionals have missed by as much as this K, so which direction is easiest is in some doubt.", "In meV per magnetic atom, the energy along a less that along c is made of −0.059 from spin–orbit coupling in second variation and −0.031 from the dipolar fields between the atoms (without a sample's shape). Half the change in each element's spin–orbit energy is Ba +0.002, Mn −0.028, Se −0.026, O −0.007. That splits what two elements cause together equally between them, and would add up to the first part if second order were exact.", "Orbital moments projected on orthogonalised (Löwdin) atomic orbitals are all under 0.002 μB.", "As a magnet it has no easy axis, and so no magnetic hardness.", "The dipolar part is summed over the spin density of the run without spin–orbit coupling. It leaves out each atom's field on itself, taking an atom to be all the points that lie nearest to it. With touching spheres as the atoms, it would be −0.033 meV per magnetic atom, in place of −0.031.", "In its projected form, r²SCAN sees the spin density only along the direction that is being tested, so a tilt of the spins away from that direction has no exchange field.", "The finest k-mesh has 512 points, with a smearing of 0.05 eV. The directions are compared by their free energies at that smearing. The PAW data and the cutoff, of 594 eV, are the defaults of the DFT code.", "The remaining notes are on the crystal's structure and ground state.", "The magnetic order is undecided, since the lowest states are too close to rank with confidence.", "The gap depends on the order: in r²SCAN+U and on the same k-points, another state, with opposed spins and no net moment, has a gap that is 0.12 eV wider."]}, "run_times": {"this_property": ["r²SCAN single point (12 atoms, 64 k-points, spin-polarised): 10 s on 4 vCPUs (Intel Xeon).", "NumPy and SciPy, dipolar sum over the spin density: 6 s on 4 vCPUs (Intel Xeon).", "r²SCAN single point with force-theorem magnetic anisotropy, continued from the converged state, 2 runs (12 atoms, 64 k-points, spin-polarised): 26 s and 81 s (512-point k-mesh for the non-self-consistent bands) on 4 vCPUs (Intel Xeon).", "Together these used 8.2 vCPU-minutes."]}}